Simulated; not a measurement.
{"formula": "Y5Zr4Co4", "space_group": "I4/m", "property": "plasma frequency and Fermi velocity", "method": {"name": "r²SCAN", "program": "The DFT code and BoltzTraP2 26.3.1", "known_error": "In our tests on 28 metals, its plasma frequencies missed the measured ones by 13% in the median and were mostly too high, most of all in the magnets Fe and FeSn, at 1.7 and 2.6 times the measured."}, "notes": ["BoltzTraP2 interpolated the bands from 114 irreducible k-points. The sums over the Fermi surface are at 300 K, without spin–orbit coupling. The plasma frequency is Drude's, unscreened. All electrons are taken to have one mean free path λ, which isn't calculated. Correlations that make electrons heavier are left out.", "These are the figures of the magnetic order that is given, and can change much with that order.", "The remaining notes are on the crystal's structure and ground state.", "r²SCAN puts the magnetic metals Cr, Fe and Co too low in energy beside many of their compounds, so one that has been made can seem unstable, most of all where that element is among its competing phases.", "r²SCAN can give a metal moments that are too large, or that the real one lacks, and can choose the wrong order."], "values": {"plasma_frequency_eV": 2.1, "rms_fermi_velocity_1e5_m_per_s": 2.46, "resistivity_times_mean_free_path_1e-16_ohm_m2": 28.9, "lowest_plasma_frequency_eV": 1.6, "highest_plasma_frequency_eV": 2.85, "resistivity_times_mean_free_path_along_best_axis_1e-16_ohm_m2": 17.2, "resistivity_times_mean_free_path_along_worst_axis_1e-16_ohm_m2": 44.0, "spin_polarisation_of_current_percent": 12}, "structure": {"cell": {"a": 12.932, "c": 3.481}, "sites": [["Y", "2a", 0, 0, 0], ["Y", "8h", 0.2974, 0.3649, 0], ["Zr", "8h", 0.1311, 0.5648, 0], ["Co", "8h", 0.0417, 0.2209, 0]], "relaxed_in": "r²SCAN", "starting_structure": "a calculated one from the Alexandria database"}, "ground_state": {"method": "r²SCAN", "program": "dft", "energy_above_hull_meV_per_atom": 154, "magnetic_order": "ferromagnetic"}, "notes_on_the_results": {"notes": ["The plasma frequency is 1.60 eV in the ab plane and 2.85 along c, with a root mean square of 2.10.", "The resistivity times λ is 44.0 × 10⁻¹⁶ Ω m² in the ab plane and 17.2 along c, with a harmonic mean of 28.9.", "The mean plasma frequency is 1.57 eV for the majority spin and 1.40 eV for the minority spin, which add in squares. In these sums the two spins have 0.37 and 0.25 states per eV and atom, with root-mean-square velocities of 2.38 and 2.58 × 10⁵ m/s. With one relaxation time, the current's spin polarisation is 12%, in favour of the majority spin."]}, "run_times": {"this_property": ["r²SCAN single point with band energies, 3 runs (13 atoms, 324 k-points, spin-polarised): from 21 s (bands at 53 k-points) to 39 s (bands at 320 k-points) on 16 vCPUs (AMD EPYC), summing to 87 s.", "BoltzTraP2, band interpolation and Boltzmann transport, 2 runs (13 atoms, 19 bands): 4 s (53 irreducible k-points) and 4 s (114 irreducible k-points) on 4 vCPUs (Intel Xeon).", "Together these used 24 vCPU-minutes."]}}